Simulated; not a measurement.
{"material": "amorphous Al₄₄Ta₄₀Zr₁₆ oxide", "family": "optical oxide films and glasses", "design": {"base": "Al", "second": "Ta", "second_percent": 40, "third": "Zr", "third_percent": 16, "fourth": null, "fourth_percent": 0}, "nominal_atomic_percent": {"Al": 14.77, "O": 66.44, "Ta": 13.42, "Zr": 5.37}, "method": "One cell of this glass, which learned potentials quenched from the melt and DFT then relaxed. One cell's values scatter about the glass's. Springs kept the hot anions from pairing. So fast a quench leaves more disorder than a real glass has, and the composition may really crystallise or unmix. VASP then calculated the cells in r²SCAN+rVV10 at one k-point, without spin. A cell counts as relaxed if no force is over 0.15 eV/Å. A learned potential proposes how the ions follow a strain or a field, and directions in which it slides are pinned. That can leave one cell's modulus a fifth too high. The moduli are Voigt's averages, an upper bound. Neighbours are counted within 1.32 times the cation's usual distance to its three nearest anions, and their means are over the cations. The mean bond length averages each kind of bond's median. The formation energy is from the elements' crystals and molecules, whose runs had their own cutoff and k-meshes, with no correction. The electrons' responses are plain r²SCAN's. The spectrum is of independent electrons on a finer mesh, with the empty bands raised by HSE06's shift. Tauc's line is fitted where α is 30,000 to 200,000 per cm, and no gap is given where it ends well below the cells' lowest transitions. The index is at 633 nm, from ε∞ in a finite field, with that spectrum's dispersion.", "check_against_measurements": {"summary": "Against measurements on dense films and bulk glasses of oxides and oxynitrides, this method's mean error, and its root-mean-square error in a change, were: density 1% low and 5% (45 cases); Young's modulus 18% low and 21% (29 cases); index 1% high and 3% (34 cases); dielectric constant κ 3% low and 37% (76 cases); Tauc gap 13% low and 23% (31 cases, and 1 with no value). Over amorphous materials of all sorts, they were 1% high and 2% for 50 bond lengths, and 1% high and 13% for 53 coordination numbers. No formation energy or thermal conductivity was compared.", "properties": {"density": {"bar": "met", "least_change_taken_as_resolved": "12%"}, "Young's modulus": {"bar": "missed, with an error in a change of 21% (23% among films), against a bar of 11% and 64% for predicting no change", "least_change_taken_as_resolved": "26%"}, "refractive index": {"bar": "missed, with an error in a change of 4.1% among films, against a bar of 3.5% and 19% for predicting no change", "least_change_taken_as_resolved": "7%"}, "dielectric constant κ": {"bar": "missed, with an error in a change of 37% (45% among films), against a bar of 15% and 90% for predicting no change", "least_change_taken_as_resolved": "57%"}, "Tauc gap": {"bar": "missed, with an error in a change of 23%, against a bar of 9% and 39% for predicting no change", "least_change_taken_as_resolved": "26%"}, "mean bond length": {"bar": "missed, with an error in a change of 2.7% among films, against a bar of 2% and 22% for predicting no change", "least_change_taken_as_resolved": "4%"}, "mean coordination number": {"bar": "missed, with an error in a change of 13% (15% among films), against a bar of 10% and 69% for predicting no change", "least_change_taken_as_resolved": "17%"}}}, "atoms_in_the_cell": {"Al": 15, "O": 65, "Ta": 13, "Zr": 5}, "density_g_per_cm3": 6.019, "youngs_modulus_gpa": 102.195, "mean_coordination": 5.545, "mean_bond_length_angstrom": 1.945, "formation_energy_ev_per_atom": -3.185, "static_dielectric_constant": 16.794, "refractive_index": 1.997, "tauc_gap_ev": 4.759, "bulk_modulus_gpa": 66.327, "shear_modulus_gpa": 41.101, "electronic_dielectric_constant": 3.858, "hse06_gap_between_levels_at_gamma_ev": 4.819, "failures": [], "structure_from_the_learned_potential": {"cubic_cell_side_angstrom": 10.616, "positions_angstrom": {"Al": [[1.383, 2.847, 0.878], [10.394, 2.254, 8.895], [9.512, 2.804, 5.994], [5.026, 4.718, 8.102], [4.786, 7.833, 9.246], [4.08, 5.002, 0.051], [9.952, 5.658, 2.01], [0.81, 4.984, 10.122], [5.171, 6.263, 2.314], [6.676, 9.726, 0.026], [5.118, 9.042, 6.024], [5.805, 10.453, 8.274], [8.351, 3.141, 3.34], [0.011, 8.521, 2.531], [9.661, 1.037, 2.298]], "O": [[2.189, 5.785, 6.507], [6.536, 7.35, 2.165], [7.107, 5.362, 10.516], [3.476, 3.807, 7.992], [0.072, 8.432, 9.021], [2.409, 4.935, 4.081], [0.144, 3.299, 10.228], [9.28, 3.084, 7.747], [9.987, 2.381, 3.579], [8.078, 1.86, 1.966], [8.551, 8.916, 0.125], [9.479, 9.914, 2.564], [2.821, 2.623, 5.739], [6.501, 3.146, 3.219], [6.727, 10.02, 1.771], [4.506, 6.08, 9.208], [3.707, 6.591, 1.308], [2.429, 4.308, 0.161], [0.467, 8.154, 4.25], [10.055, 6.65, 6.57], [0.498, 1.286, 1.387], [9.013, 7.397, 2.609], [1.236, 2.248, 7.953], [5.139, 3.71, 9.763], [0.621, 4.949, 8.308], [8.353, 6.82, 8.82], [10.044, 0.621, 9.281], [4.6, 1.171, 7.943], [9.285, 1.073, 5.936], [9.701, 5.812, 0.152], [5.296, 8.791, 7.838], [7.768, 6.179, 5.024], [0.45, 3.585, 5.62], [5.205, 10.57, 10.026], [6.09, 8.666, 4.511], [1.848, 10.49, 3.989], [1.447, 8.648, 6.661], [5.648, 2.909, 6.124], [2.676, 1.655, 0.265], [5.721, 2.089, 0.982], [8.792, 9.361, 7.214], [0.524, 4.244, 1.898], [6.346, 10.57, 6.493], [7.367, 0.243, 3.969], [2.978, 7.603, 3.828], [3.817, 7.823, 6.021], [4.838, 5.418, 6.391], [7.389, 10.393, 9.119], [8.23, 3.555, 5.092], [4.337, 0.308, 2.114], [3.776, 10.235, 5.752], [4.931, 1.35, 4.23], [0.685, 6.974, 1.739], [6.247, 8.016, 10.264], [5.096, 5.686, 3.968], [10.254, 5.409, 3.841], [1.603, 6.6, 9.867], [8.635, 8.727, 4.769], [7.902, 3.106, 10.083], [2.169, 2.53, 2.774], [6.81, 4.683, 7.634], [8.37, 4.505, 2.122], [5.279, 4.756, 1.413], [1.539, 9.255, 1.565], [3.349, 8.51, 10.039]], "Ta": [[2.261, 7.657, 0.692], [3.532, 6.156, 5.109], [5.993, 1.137, 2.713], [6.925, 3.668, 0.992], [8.037, 7.016, 10.571], [4.33, 1.598, 5.991], [1.041, 3.726, 3.688], [2.266, 8.964, 5.014], [9.273, 9.63, 9.008], [8.096, 10.333, 5.718], [7.42, 8.759, 3.136], [9.504, 6.867, 4.84], [1.849, 3.779, 7.133]], "Zr": [[2.361, 0.486, 2.142], [6.427, 4.598, 5.276], [0.971, 7.074, 7.813], [8.334, 4.588, 8.803], [4.375, 1.802, 9.954]]}}, "structure_relaxed_by_dft": {"cubic_cell_side_angstrom": 10.548, "positions_angstrom": {"Al": [[1.42, 2.762, 0.898], [10.2, 2.194, 8.864], [9.412, 2.795, 5.98], [5.101, 4.53, 7.917], [4.826, 7.696, 9.133], [4.099, 4.924, 10.484], [9.94, 5.563, 1.952], [0.818, 4.869, 10.099], [5.11, 6.215, 2.244], [6.668, 9.673, 0.026], [5.052, 9.024, 5.962], [5.783, 10.348, 8.219], [8.291, 3.176, 3.297], [0.004, 8.416, 2.424], [9.582, 1.0, 2.341]], "O": [[2.134, 5.761, 6.549], [6.51, 7.272, 2.08], [7.1, 5.399, 10.341], [3.422, 3.708, 7.986], [0.324, 8.48, 9.143], [2.325, 4.986, 4.061], [0.217, 3.175, 10.174], [9.155, 3.092, 7.701], [9.903, 2.374, 3.572], [8.016, 1.845, 1.964], [8.463, 8.954, 0.229], [9.383, 9.802, 2.58], [2.756, 2.705, 5.645], [6.445, 3.193, 3.194], [6.64, 9.991, 1.778], [4.534, 5.956, 9.058], [3.676, 6.608, 1.264], [2.488, 4.184, 0.148], [0.347, 8.0, 4.162], [9.846, 6.458, 6.602], [0.491, 1.235, 1.442], [8.936, 7.306, 2.247], [1.118, 2.197, 7.871], [5.246, 3.622, 9.624], [0.473, 4.89, 8.288], [8.539, 7.071, 8.982], [9.895, 0.543, 9.217], [4.531, 1.08, 7.904], [9.274, 1.054, 5.92], [9.684, 5.654, 0.126], [5.303, 8.693, 7.746], [7.659, 6.17, 4.781], [0.399, 3.607, 5.607], [5.186, 10.497, 9.982], [5.949, 8.63, 4.411], [1.657, 10.446, 3.996], [1.26, 8.562, 6.591], [5.519, 3.085, 6.447], [2.675, 1.531, 0.31], [5.695, 2.071, 0.963], [8.853, 9.198, 7.144], [0.573, 4.171, 1.882], [6.334, 10.487, 6.441], [7.348, 0.225, 3.965], [2.887, 7.647, 3.828], [3.711, 7.836, 6.033], [4.775, 5.432, 6.321], [7.362, 10.273, 9.011], [8.124, 3.522, 5.064], [4.322, 0.36, 2.321], [3.701, 10.24, 5.697], [5.068, 1.513, 4.389], [0.735, 6.873, 1.674], [6.229, 7.957, 10.214], [4.989, 5.695, 3.906], [10.133, 5.334, 3.787], [1.662, 6.428, 9.746], [8.516, 8.603, 4.713], [8.002, 3.177, 9.951], [2.207, 2.498, 2.773], [6.906, 4.912, 7.505], [8.32, 4.487, 2.044], [5.269, 4.746, 1.309], [1.507, 9.183, 1.526], [3.356, 8.417, 9.835]], "Ta": [[2.246, 7.63, 0.575], [3.458, 6.167, 5.098], [5.998, 1.202, 2.75], [6.919, 3.643, 0.85], [8.004, 7.01, 0.244], [4.275, 1.699, 6.036], [1.053, 3.669, 3.696], [2.196, 8.974, 5.036], [9.239, 9.411, 8.993], [8.099, 10.231, 5.732], [7.328, 8.725, 3.103], [9.464, 6.785, 4.85], [1.774, 3.746, 7.13]], "Zr": [[2.331, 0.446, 2.168], [6.386, 4.65, 5.212], [0.891, 7.006, 7.832], [8.446, 4.803, 8.691], [4.338, 1.773, 9.881]]}}, "run_times": ["melt and quench on the learned potential PET-MAD-S 1.6 (with VASP's single points, to correct its pressure), 6 runs (98 to 101 atoms): 6,152 to 7,685 s each on 4 vCPUs (AMD EPYC).", "r²SCAN+rVV10 relaxation in VASP, 6 runs (98 to 101 atoms): 234 to 917 s each on 16 vCPUs (AMD EPYC, Intel Xeon).", "r²SCAN response to a field in VASP, 4 runs (98 to 101 atoms): 1,169 to 2,293 s each on 16 vCPUs (AMD EPYC).", "r²SCAN+rVV10 force constants in VASP, 4 runs (98 to 101 atoms): 751 to 1,183 s each on 16 vCPUs (AMD EPYC).", "r²SCAN+rVV10 elastic constants in VASP, 6 runs (98 to 101 atoms): 680 to 1,269 s each on 16 vCPUs (AMD EPYC).", "HSE06 levels in VASP, 4 runs (98 to 101 atoms): 196 to 215 s each on 16 vCPUs (AMD EPYC).", "r²SCAN optical spectrum in VASP, 4 runs (98 to 101 atoms): 619 to 882 s each on 16 vCPUs (AMD EPYC)."]}